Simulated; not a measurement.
{"formula": "La2FeN2", "space_group": "I4/mmm", "property": "Bader charges", "method": {"name": "r²SCAN, with Bader's analysis of the density", "program": "our DFT code", "known_error": "In our tests on over 100 crystals, our DFT code's and VASP's mean charges of an element differed by 0.01 e in the median, and by about 0.3 e at most, in perchlorates, where our DFT code's match a calculation with all the electrons."}, "notes": ["A Bader charge is not an oxidation state: in a salt it's usually smaller, and in an alloy it also counts how the atoms share the space.", "Our own script averages the atoms' charges, and gives any maximum of the density on a bond between two like atoms of a non-metal or metalloid to those atoms.", "Electrons between the atoms, as in an electride, count as an atom's unless the density has a maximum there.", "The remaining notes are on the crystal's structure and ground state.", "r²SCAN can give a metal moments that are too large, or that the real one lacks, and can choose the wrong order.", "r²SCAN puts the magnetic metals Cr, Fe and Co too low in energy beside many of their compounds, so this crystal's energy above the hull may be too high."], "caution": "The crystal's structure or ground state is in some doubt; see the notes after the results.", "values": {"mean_charges_e": {"La": 1.66, "Fe": 0.11, "N": -1.71}, "mean_basin_volumes_Å3": {"La": 20.4, "Fe": 17.9, "N": 14.7}}, "structure": {"cell": {"a": 3.795, "c": 12.226}, "sites": [["La", "4e", 0, 0, 0.3547], ["Fe", "2a", 0, 0, 0], ["N", "4e", 0, 0, 0.153]], "relaxed_in": "r²SCAN", "starting_structure": "a calculated one from the Alexandria database"}, "ground_state": {"method": "r²SCAN", "program": "our DFT code", "energy_above_hull_meV_per_atom": 26, "magnetic_order": "antiferromagnetic", "kind_of_order_is_decided_in_this_method": false}, "notes_on_the_results": {"notes": ["The remaining notes are on the crystal's structure and ground state.", "The magnetic order is undecided, since the lowest states are too close to rank with confidence."]}, "run_times": {"this_property": ["Our DFT code, r²SCAN single point with Bader charges (10 atoms, 486 k-points, spin-polarised): 48 s on 4 vCPUs (AMD EPYC)."]}}